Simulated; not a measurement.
{"formula": "Cu6AuGa2", "space_group": "Immm", "property": "plasma frequency and Fermi velocity", "method": {"name": "r²SCAN", "program": "The DFT code and BoltzTraP2 26.3.1", "known_error": "In our tests on 28 metals, its plasma frequencies missed the measured ones by 13% in the median and were mostly too high, most of all in the magnets Fe and FeSn, at 1.7 and 2.6 times the measured."}, "notes": ["BoltzTraP2 interpolated the bands from 711 irreducible k-points. The sums over the Fermi surface are at 300 K, without spin–orbit coupling. The plasma frequency is Drude's, unscreened. All electrons are taken to have one mean free path λ, which isn't calculated. Correlations that make electrons heavier are left out."], "values": {"plasma_frequency_eV": 6.53, "rms_fermi_velocity_1e5_m_per_s": 8.67, "resistivity_times_mean_free_path_1e-16_ohm_m2": 10.6, "lowest_plasma_frequency_eV": 5.7, "highest_plasma_frequency_eV": 7.7, "resistivity_times_mean_free_path_along_best_axis_1e-16_ohm_m2": 8.21, "resistivity_times_mean_free_path_along_worst_axis_1e-16_ohm_m2": 12.5}, "structure": {"cell": {"a": 4.034, "b": 4.986, "c": 12.031}, "sites": [["Cu", "4i", 0, 0, 0.2141], ["Cu", "8l", 0, 0.255, 0.3937], ["Au", "2a", 0, 0, 0], ["Ga", "4j", 0.5, 0, 0.3426]], "relaxed_in": "r²SCAN", "starting_structure": "a calculated one from the Alexandria database"}, "ground_state": {"method": "r²SCAN", "program": "dft", "energy_above_hull_meV_per_atom": 67, "magnetic_order": "none"}, "notes_on_the_results": {"notes": ["The plasma frequency is 7.70 eV along a, 6.00 along b and 5.70 along c, with a root mean square of 6.53. On their own k-mesh, these sums have 0.29 states per eV and atom at the Fermi level.", "The resistivity times λ is 8.21 × 10⁻¹⁶ Ω m² along a, 12.4 along b and 12.5 along c, with a harmonic mean of 10.6."]}, "run_times": {"this_property": ["r²SCAN single point with band energies (9 atoms, 432 k-points, bands at 110 k-points): 12 s on 4 vCPUs (AMD EPYC).", "r²SCAN single point with band energies, 4 runs (9 atoms, 432 k-points): from 15 s (bands at 320 k-points) to 30 s (bands at 711 k-points) on 16 vCPUs (Intel Xeon), summing to 85 s.", "BoltzTraP2, band interpolation and Boltzmann transport, 3 runs (9 atoms, 5 bands): from 9 s (110 irreducible k-points) to 12 s (711 irreducible k-points) on 4 vCPUs (AMD EPYC), summing to 31 s.", "Together these used 26 vCPU-minutes."]}}